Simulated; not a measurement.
{"formula": "NbMo2Te6", "space_group": "C2/m", "property": "band gap", "method": {"name": "HSE06, without phonons or spin–orbit coupling", "program": "dft", "known_error": "In our tests HSE06 left no gap in two magnets that are measured to have one of about 1 eV or more."}, "notes": ["The calculation keeps the crystal's symmetry, so it could miss a gap that needs orbitals or charges to order, or atoms to pair.", "Spin–orbit coupling, which is left out, can open a gap in a partly filled 4d or 5d shell.", "An atomic sphere holds only a third to three quarters of a 4d or 5d ion's spin."], "caution": "The crystal's structure or ground state is in some doubt; see the notes after the results.", "values": {"band_gap_eV": 0.0, "sizes_of_the_largest_moments_within_atomic_spheres_μB": {"Mo": 0.79}}, "structure": {"cell": {"a": 17.662, "b": 3.584, "c": 8.265, "beta": 113.94}, "sites": [["Nb", "2a", 0, 0, 0], ["Mo", "4i", 0.3198, 0, 0.6378], ["Te", "4i", 0.1623, 0, 0.5934], ["Te", "4i", 0.1704, 0, 0.0952], ["Te", "4i", 0.4956, 0, 0.7402]], "relaxed_in": "r²SCAN+rVV10", "starting_structure": "a calculated one from the Alexandria database"}, "ground_state": {"method": "r²SCAN+rVV10", "program": "dft", "energy_above_hull_meV_per_atom": 91, "band_gap_eV": 0.0, "band_gap_with_spin_orbit_eV": 0.0, "magnetic_order": "antiferromagnetic"}, "notes_on_the_results": {"notes": ["The bands touch, cross or nearly do, so any gap is under 0.05 eV.", "The band edges aren't followed once the gap has closed, so how far the bands overlap or have crossed is unknown.", "The remaining notes are on the crystal's structure and ground state.", "Only some starts reach its moments, and DFT often gives such a metal moments that the real one lacks, so this one's may not be real.", "The ground state's bands, in r²SCAN+rVV10, touch or overlap only slightly, and that functional can close a real gap."]}, "run_times": {"this_property": ["HSE06 single point with band energies (18 atoms, 36 k-points, bands at 14 k-points, spin-polarised): 72 s on 32 vCPUs (AMD EPYC).", "PBEsol+U single point, 7 runs (18 atoms, 8 k-points, spin-polarised): 17 to 21 s each on 4 vCPUs (AMD EPYC), summing to 2.1 min.", "PBEsol+U search for the lowest filling of the orbitals (18 atoms, 8 k-points, spin-polarised, light settings): 6.0 min on 4 vCPUs (AMD EPYC).", "HSE06 single point (18 atoms, 36 k-points, spin-polarised): 65 s on 32 vCPUs (AMD EPYC).", "Together these used 1.8 vCPU-hours."]}}